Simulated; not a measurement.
{"formula": "Ca2Mg3Ga", "space_group": "Cm", "property": "relaxed structure and formation energy", "method": {"name": "r²SCAN", "program": "dft", "known_error": "On alloys and other crystals with few anions or none in our tests, it missed measured formation enthalpies by 0.05 eV per atom and volumes by 1.5% on average. Its competing phases and elements may have used any of our builds. Put on one zero, their energies agreed within 0.13 meV per atom in nine of ten, but about one magnetic run in fifty ended in another state."}, "notes": ["A learned potential took the relaxation's first steps, and DFT finished it. No distortion of lower symmetry was looked for, except any that an order of spins or orbitals brings, so the crystal may be unstable against one.", "The hull is built from a list of measured and predicted phases of these elements, in the same method. Most of those were relaxed by a learned potential and then loosely by DFT, which in a few left the potential's cell as it was.", "The states at the Fermi level are averaged over about 0.1 eV.", "A label such as Ca1 counts that element's sites, in the structure's order.", "The formation energy is relative to fcc Ca, hcp Mg and α-Ga.", "Our list of phases has no other structure of this formula, so none was compared."], "structure": {"cell": {"a": 11.252, "b": 4.773, "c": 7.751, "beta": 128.89}, "sites": [["Ca", "2a", 0, 0, 0], ["Ca", "2a", 0.1211, 0, 0.6242], ["Mg", "2a", 0.3733, 0, 0.1953], ["Mg", "2a", 0.4189, 0, 0.6288], ["Mg", "2a", 0.7268, 0, 0.3773], ["Ga", "2a", 0.7157, 0, 0.001]], "relaxed_in": "r²SCAN", "before_relaxation": {"source": "a guess, made by putting other elements into another crystal's structure, and relaxing or resizing it with learned potentials", "space_group": "Cm", "cell": {"a": 11.343, "b": 4.822, "c": 7.71, "beta": 129.98}, "sites": [["Ca", "2a", 0, 0, 0], ["Ca", "2a", 0.1165, 0, 0.6167], ["Mg", "2a", 0.3734, 0, 0.1945], ["Mg", "2a", 0.419, 0, 0.6356], ["Mg", "2a", 0.727, 0, 0.3789], ["Ga", "2a", 0.7196, 0, 0.0016]]}}, "values": {"formation_energy_eV_per_atom": -0.186, "energy_above_hull_meV_per_atom": 77, "cohesive_energy_eV_per_atom": 2.21, "band_gap_eV": 0.0, "states_at_fermi_level_per_eV_per_atom": 0.47, "unenhanced_sommerfeld_coefficient_mJ_per_K2_per_mol_of_atoms": 1.11, "density_g_per_cm3": 2.28, "volume_Å3_per_atom": 27.0, "magnetic_order": "none", "dimensions_of_bonding": 3, "is_polar": true, "nearest_neighbours_Å": {"Mg–Ga": 2.72, "Ca–Ga": 3.2, "Ca–Mg": 3.31}, "neighbours": {"Ca1": "3 Ga (1 at 3.20 and 2 at 3.40 Å), 9 Mg at 3.37 to 4.14 Å and 4 Ca (1 at 3.91, 2 at 4.09 and 1 at 4.12 Å)", "Ca2": "9 Mg at 3.31 to 3.69 Å, 2 Ga at 3.38 Å and 4 Ca (1 at 3.91, 2 at 4.09 and 1 at 4.12 Å) [1 more Ga at 4.06 Å]", "Mg1": "2 Ga at 2.78 Å (118° apart), 2 Mg at 3.06 and 3.28 Å and 6 Ca at 3.45 to 3.59 Å", "Mg2": "1 Ga at 2.72 Å, 3 Mg (2 at 2.98 and 1 at 3.06 Å) and 5 Ca (2 at 3.31, 1 at 3.33 and 2 at 3.39 Å)", "Mg3": "1 Ga at 2.84 Å, 5 Mg (2 at 2.98, 1 at 3.28 and 2 at 3.65 Å) and 6 Ca at 3.37 to 3.76 Å", "Ga": "4 Mg (1 at 2.72, 2 at 2.78 and 1 at 2.84 Å) and 5 Ca (1 at 3.20, 2 at 3.38 and 2 at 3.40 Å)"}, "lowest_mixture_of_other_formulas": [{"formula": "CaMg2", "space_group": "P6_3/mmc", "share_of_atoms": 0.5, "formation_energy_eV_per_atom": -0.131, "structure_is_from": "the Materials Project"}, {"formula": "CaMgGa", "space_group": "P-62m", "share_of_atoms": 0.5, "formation_energy_eV_per_atom": -0.395, "structure_is_from": "Alexandria"}], "energy_above_that_mixture_meV_per_atom": 77}, "notes_on_the_results": {"notes": ["The relaxed crystal is itself among the listed phases, one built by analogy with a form of Ca₂Zn₃Ga.", "No lower state came from starting with parallel or opposed spins."]}, "run_times": {"relaxation_and_ground_state": ["The learned potential PET-MAD, first guess at the structure, which DFT may not use (6 atoms): 22 s on 4 vCPUs (Intel Xeon).", "r²SCAN single point, 8 runs (6 atoms): from 10 s (200 k-points, light settings) to 43 s (576 k-points) on 4 vCPUs (Intel Xeon), summing to 3.4 min.", "r²SCAN single point, 4 runs (12 atoms, spin-polarised, light settings): from 9 s (100 k-points) to 16 s (120 k-points) on 16 vCPUs (Intel Xeon), summing to 52 s.", "r²SCAN relaxation (6 atoms, 240 k-points, 5 steps): 13 s on 16 vCPUs (Intel Xeon).", "r²SCAN single point with band energies (6 atoms, 288 k-points, bands at 396 k-points): 12 s on 16 vCPUs (Intel Xeon).", "Together these used 35 vCPU-minutes."]}}